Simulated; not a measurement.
{"formula": "Cs2Ag2BaCl6", "space_group": "C2/m", "property": "effective masses", "method": {"name": "r²SCAN+rVV10 without spin–orbit coupling or phonons, as the bare bands' conductivity masses, averaged over each edge's carriers at 300 K", "program": "The DFT code and BoltzTraP2 26.3.1", "known_error": "In our tests against HSE06 with spin–orbit coupling, r²SCAN's mean masses were 8% off for the electrons of 12 semiconductors and 13% off for the holes of nine, which were mostly too light."}, "notes": ["A carrier's mass is the harmonic mean over directions.", "The distance to the next band is the least at one k-point, among the states within 0.1 eV of the edge.", "Coordinates of k are in the reciprocal axes of the conventional cell.", "The remaining notes are on the crystal's structure and ground state.", "r²SCAN+rVV10 puts Cu's and Ag's filled d levels too high, so such a compound's gap is typically 1 to 2 eV too narrow, and can close."], "values": {"electron_mass_mₑ": 0.49, "electron_masses_by_direction_mₑ": {"at 4° from the normal to the bc plane": 0.42, "along b": 0.51, "at 4° from c": 0.58}, "electron_density_of_states_mass_mₑ": 0.49, "effective_density_of_conduction_states_at_300_K_per_cm3": 8.5e+18, "conduction_bottom_at": "Γ", "distance_to_the_next_conduction_band_eV": 1.42, "hole_mass_mₑ": 2.8, "hole_masses_by_direction_mₑ": {"along b": 1.9, "at 4° from [10−1]": 2.4, "at 25° from the normal to the ab plane": 9.8}, "hole_density_of_states_mass_mₑ": 3.0, "effective_density_of_valence_states_at_300_K_per_cm3": 1.3e+20, "valence_top_at": "zone-boundary point k = (0, 0, 0.5)", "distance_to_the_next_valence_band_eV": 0.09}, "structure": {"cell": {"a": 14.325, "b": 7.583, "c": 7.668, "beta": 116.9}, "sites": [["Cs", "4i", 0.2375, 0, 0.6929], ["Ag", "4i", 0.4263, 0, 0.3025], ["Ba", "2a", 0, 0, 0], ["Cl", "4i", 0.2351, 0, 0.1458], ["Cl", "8j", 0.0578, 0.2614, 0.3281]], "relaxed_in": "r²SCAN+rVV10", "starting_structure": "a calculated one from the Alexandria database"}, "ground_state": {"method": "r²SCAN+rVV10", "program": "dft", "energy_above_hull_meV_per_atom": 87, "magnetic_order": "none"}, "run_times": {"this_property": ["r²SCAN+rVV10 single point with band energies, 5 runs (11 atoms, 3×3×3 k-mesh): from 12 s (bands at 50 k-points) to 39 s (bands at 320 k-points) on 16 vCPUs (Intel Xeon), summing to 1.7 min.", "BoltzTraP2, band interpolation and Boltzmann transport (11 atoms, 4 bands, 339 irreducible k-points): 4 s on 4 vCPUs (AMD EPYC).", "Together these used 27 vCPU-minutes."]}}